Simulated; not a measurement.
{"formula": "In4Se3S2", "space_group": "C2/m", "property": "phonon spectrum", "method": {"name": "harmonic phonons by finite displacements in r²SCAN+rVV10", "program": "The DFT code for the forces and phonopy 4.13 for the interpolation, with our own scripts for the force constants and sums", "known_error": "In our tests on crystals that r²SCAN makes metals without moments, the entropy at 298 K was typically 2% from the measured one and at worst 13% too low (13 crystals), the highest optical frequency at Γ, without any longitudinal shift, typically 4% and at worst 14% (14), and the zone's boundary wasn't tested."}, "notes": ["The force constants are from frozen waves at 14 distinct wavevectors, on a superlattice that is at least 15 Å across.", "The k-mesh stands for a supercell 47 Å across, and not the 48 or more that we aim at in a metal, to keep within our limits on one calculation's memory and time. The softest waves were calculated again with more k-points.", "The electrons are smeared by 0.15 eV, which weakens any anomaly that comes from the Fermi surface.", "The sums over the modes are given whether or not the crystal survives to each temperature, and leave out anharmonicity, thermal expansion and the electrons' part.", "The k-points can move a metal's low modes far: in our tests a denser mesh raised one by half in one metal, and made a large imaginary one real in another.", "An instability that the Fermi surface causes between the calculated wavevectors could be missed, as could a weak one to a uniform strain.", "The Debye temperature is that of a Debye spectrum with the same mean frequency, and can lie far from the usual one, which rests on the sound waves.", "The dispersion's lines are in the reciprocal axes of the conventional cell, and run from Γ up to the wave that doubles the primitive cell. A point with * is interpolated, which is least sure for the lowest branches, and can make a real mode imaginary.", "Wavevectors q are in the reciprocal axes of the conventional cell."], "structure": {"cell": {"a": 13.276, "b": 3.928, "c": 9.777, "beta": 120.74}, "sites": [["In", "4i", 0.2048, 0, 0.3176], ["In", "4i", 0.3993, 0, 0.1067], ["Se", "2a", 0, 0, 0], ["Se", "4i", 0.1943, 0, 0.7908], ["S", "4i", 0.3886, 0, 0.6094]], "relaxed_in": "r²SCAN+rVV10", "starting_structure": "a calculated one from the Alexandria database"}, "values": {"has_imaginary_modes": false, "highest_frequency_cm-1": 265, "optical_frequencies_at_gamma_cm-1": [58, 67, 68, 70, 83, 87, 92, 109, 110, 124, 126, 127, 134, 135, 138, 142, 145, 152, 199, 207, 215, 234, 238, 259], "frequencies_at_zone_boundary_cm-1": {"q = (0, 0, 1/2)": [27, 35, 48, 48, 54, 73, 77, 80, 84, 87, 104, 108, 109, 127, 130, 133, 136, 138, 139, 151, 153, 200, 209, 214, 235, 241, 265], "q = (1, 0, 1/2)": [36, 50, 51, 53, 59, 64, 72, 80, 85, 93, 96, 105, 110, 125, 128, 133, 134, 136, 142, 152, 160, 201, 205, 215, 236, 238, 260], "q = (1, 0, 0)": [44, 49, 49, 60, 64, 67, 72, 73, 83, 87, 104, 107, 113, 120, 125, 128, 135, 135, 142, 155, 155, 201, 208, 215, 235, 243, 263], "q = (1/2, 1/2, 0)": [51, 58, 62, 77, 78, 82, 85, 94, 94, 99, 110, 125, 126, 127, 132, 134, 141, 156, 162, 166, 171, 219, 220, 229, 230, 247, 247], "q = (1/2, 1/2, 1/2)": [56, 59, 66, 73, 78, 81, 91, 91, 95, 104, 109, 113, 120, 128, 134, 136, 140, 155, 162, 172, 173, 219, 221, 229, 231, 247, 248]}, "dispersion_cm-1": {"(ζ, 0, 0)": {"ζ = 0": [0, 0, 0, 58, 67, 68, 69, 83, 87, 92, 109, 110, 124, 126, 127, 134, 135, 138, 142, 145, 152, 199, 207, 215, 234, 238, 259], "ζ = 1/2": [30, 31, 48, 55, 60, 65, 69, 82, 82, 88, 101, 111, 120, 122, 125, 130, 130, 137, 145, 148, 159, 200, 207, 215, 235, 239, 262], "ζ = 1": [44, 49, 49, 60, 64, 67, 72, 73, 83, 87, 104, 107, 113, 120, 125, 128, 135, 135, 142, 155, 155, 201, 208, 215, 235, 243, 263]}, "(0, ζ, 0)": {"ζ = 0": [0, 0, 0, 58, 67, 68, 69, 83, 87, 92, 109, 110, 124, 126, 127, 134, 135, 138, 142, 145, 152, 199, 207, 215, 234, 238, 259], "ζ = 1/2": [57, 58, 70, 71, 76, 76, 90, 93, 95, 100, 100, 121, 127, 128, 135, 136, 140, 161, 163, 167, 168, 218, 220, 228, 232, 248, 248], "ζ = 1": [44, 49, 49, 60, 64, 67, 72, 73, 83, 87, 104, 107, 113, 120, 125, 128, 135, 135, 142, 155, 155, 201, 208, 215, 235, 243, 263]}, "(0, 0, ζ)": {"ζ = 0": [0, 0, 0, 58, 67, 68, 69, 83, 87, 92, 109, 110, 124, 126, 127, 134, 135, 138, 142, 145, 152, 199, 207, 215, 234, 238, 259], "ζ = 1/4*": [17, 20, 34, 56, 58, 67, 75, 84, 87, 87, 106, 111, 118, 127, 128, 133, 136, 136, 142, 149, 153, 200, 208, 215, 234, 240, 262], "ζ = 1/2": [27, 35, 48, 48, 54, 73, 77, 80, 84, 87, 104, 108, 109, 127, 130, 133, 136, 138, 139, 151, 153, 200, 209, 214, 235, 241, 265]}}, "density_of_states": {"bin_width_cm-1": 20, "percent_of_modes": [0, 2, 9, 13, 13, 10, 16, 11, 4, 0, 9, 6, 6, 1]}, "mean_frequency_cm-1": 132, "mean_frequency_by_element_cm-1": {"In": 101, "Se": 122, "S": 210}, "debye_temperature_of_the_mean_frequency_K": 254, "widest_gap_cm-1": 25, "branch_groups": [{"branches": 21, "range_cm-1": [0, 174], "kinetic_energy_percent": {"In": 54, "Se": 42}}, {"branches": 6, "range_cm-1": [199, 265], "kinetic_energy_percent": {"S": 86, "In": 12}}], "zero_point_energy_meV_per_atom": 24.6, "vibrational_free_energy_meV_per_atom": {"50 K": 24, "100 K": 18, "200 K": -6, "298 K": -42, "600 K": -196, "1000 K": -459}, "vibrational_entropy_J_per_K_mol_atoms": {"50 K": 5.7, "100 K": 15.7, "200 K": 30.2, "298 K": 39.6, "600 K": 56.7, "1000 K": 69.3}, "isochoric_heat_capacity_J_per_K_mol_atoms": {"50 K": 10.3, "100 K": 18.3, "200 K": 22.9, "298 K": 24.0, "600 K": 24.7, "1000 K": 24.9}, "isochoric_specific_heat_at_298_K_J_per_g_K": 0.284, "mean_on_site_force_constant_N_per_m": {"In": 84, "Se": 75, "S": 88}, "rms_displacement_along_one_axis_at_298_K_Å": {"In": 0.107, "Se": 0.101, "S": 0.105}, "rms_displacement_along_one_axis_at_0_K_Å": {"In": 0.042, "Se": 0.045, "S": 0.054}, "rms_displacement_by_axis_at_298_K_Å": {"In": {"a": 0.111, "b": 0.097, "c": 0.11}, "Se": {"a": 0.101, "b": 0.093, "c": 0.101}, "S": {"a": 0.11, "b": 0.104, "c": 0.109}}}, "ground_state": {"method": "r²SCAN+rVV10", "program": "dft", "energy_above_hull_meV_per_atom": 57, "magnetic_order": "none"}, "notes_on_the_results": {"notes": ["The zone's boundary is listed only where a wave doubles the cell. The softest mode there has 64% of its kinetic energy on In and 29% on Se, and moves the atoms mostly along a."]}, "run_times": {"this_property": ["r²SCAN+rVV10 single point, 186 runs: from 16 s (9 atoms, 384 k-points) to 5.8 min (36 atoms, 96 k-points) on 16 vCPUs, summing to 6.0 h.", "phonopy, phonon spectrum and thermal properties from given force constants (9 atoms): 2 s on 4 vCPUs (AMD EPYC).", "phonopy, phonon density of states from given force constants (9 atoms): 1 s on 4 vCPUs (AMD EPYC).", "phonopy, phonon dispersion from given force constants (9 atoms): 2 s on 4 vCPUs (AMD EPYC).", "Together these used 96 vCPU-hours."]}}